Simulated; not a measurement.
{"formula": "CuGaOS", "space_group": "P2_1/c", "property": "point defect", "of": {"defect": "interstitial H"}, "method": {"name": "HSE06 supercell at one k-point, with the atoms held where r²SCAN left them after a search in PBEsol, and corrected for its size", "program": "VASP 6.6.1, with our DFT code for the band gap and the permittivities, and pydefect 0.10.1 for the correction", "known_error": "Hydrogen's levels were 0.09 eV from measured ones on average in eight semiconductors."}, "notes": ["Only its likeliest places were calculated, so a lower one may have been missed. Only the nearest neighbours are listed, so longer bonds may be left out.", "The remaining notes are on the crystal's structure and ground state.", "r²SCAN puts Cu's and Ag's filled d levels too high, so such a compound's gap is typically 0.6 to 1.1 eV too narrow, and can close."], "caution": "Some of these results are doubtful; see the notes after them.", "structure": {"cell": {"a": 8.685, "b": 5.255, "c": 5.884, "beta": 86.36}, "sites": [["Cu", "4e", 0.0231, 0.2452, 0.4938], ["Ga", "4e", 0.3911, 0.0846, 0.6725], ["O", "4e", 0.468, 0.1907, 0.3785], ["S", "4e", 0.1461, 0.5139, 0.2384]], "relaxed_in": "r²SCAN", "starting_structure": "a calculated one from the Open Quantum Materials Database"}, "values": {"host_band_gap_eV": 1.34, "stable_charges": [1, -1], "transition_levels": [{"charges": "+1/-1", "above_valence_band_eV": 0.78, "below_conduction_band_eV": 0.55}]}, "ground_state": {"method": "r²SCAN", "program": "our DFT code", "energy_above_hull_meV_per_atom": 90, "magnetic_order": "none"}, "notes_on_the_results": {"notes": ["Charges from +1 to −1 were calculated, in a supercell of 64 atoms whose images lie 10.5 Å apart. There, at one mean-value k-point, away from Γ, VASP relaxed twelve defect structures with PBEsol, and then, with r²SCAN, the best at each charge that the defect held. A relaxation stops, often at its first step in the second functional, once it is predicted to gain under 4 meV more in the first or 8 meV in the second, and that gain is counted. One that runs out of steps may have up to 50 meV left. The size correction (after Kumagai and Oba) uses a static permittivity of 8.4 to 11.0 by axis, from our DFT code's perturbation theory with r²SCAN. That functional gives this crystal a direct gap of only 0.44 eV, so the permittivity is a rough one, from a coarse k-mesh that avoids the points of high symmetry.", "VASP then ran HSE06 on two of the defect's structures and on the perfect cell, with the atoms held. Those are the states that were stable in r²SCAN or might become so, and the hybrid hasn't tested any other charge. The valence-band top is the perfect cell's highest level, moved by r²SCAN's step from its k-point to the true top, and the gap of 1.3 eV is HSE06's by our DFT code.", "As the Fermi level rises through the gap, the defect's charge goes from +1 to −1. (+1/−1) lies 0.78 eV above the valence-band top and 0.55 eV below the conduction-band bottom. It takes more than one electron at once (negative U), and there the charge 0 lies 0.52 eV higher by a hydrogen-like estimate.", "Counting from the valence-band top, the study from r²SCAN's energies, in the same gap, has (+1/−1) at 0.74 eV.", "At a charge of +1, it has 1 O at 0.99 Å. At a charge of −1, it has 1 Ga at 1.60 Å."]}, "run_times": {"this_property": ["Our DFT code, r²SCAN single point (16 atoms, 36 k-points): 6 s on 4 vCPUs (AMD EPYC 9R45).", "Our DFT code, HSE06 single point (16 atoms, 75 k-points): 1.7 min on 16 vCPUs (Intel Xeon).", "Our DFT code, r²SCAN single point with band energies (16 atoms, 80 k-points, bands at 4 k-points): 20 s on 4 vCPUs (Intel Xeon).", "Our DFT code, r²SCAN DFPT permittivity and Born charges with their ground state (16 atoms, 32 k-points): 90 s on 16 vCPUs (AMD EPYC).", "Our DFT code, r²SCAN DFPT Γ-point phonons with their ground state (16 atoms, 32 k-points): 19 min on 16 vCPUs (Intel Xeon).", "pydefect, finite-size charge corrections, 14 runs: 2 to 4 s each on 4 vCPUs, summing to 45 s.", "Its runs, timed or not, include those on the perfect crystal, and the semilocal search for the defect's structures."]}}